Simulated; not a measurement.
{"material": "amorphous SiO₂/largely crystalline HfO₂ with an oxide layer of Th, at 3.6×10¹⁴ cations/cm²", "family": "thinner and thicker dipole layers between amorphous silica and largely crystalline hafnia", "design": {"dopant": "Th", "codopant": null, "share": 50, "cations": 4}, "added_cations_1e14_per_cm2": {"Th": 3.63}, "method": "Learned potentials made this structure. NEP89 quenched the two films, and PET-MAD relaxed them, and then, with every mass set to 25 u, melted the middle of the stack at 5000 K, held it at 3200 K for 4.5 ps, cooled it to 1400 K in 9 ps and then to 100 K, and relaxed it. r²SCAN at 500 eV (PAW, Γ point, dipole correction) then relaxed it for up to 12 steps, towards 0.12 eV/Å. Atoms tagged 0 stayed where the potentials put them, and those tagged 2 moved as one body. The undoped stacks' and crystalline oxides' values were calculated beforehand in the DFT code, with the same PAW files. A threshold shift is the vacuum step of a blank, which is the same stack with a layer of HfO₂, less this stack's. The blank's layer has as many cations as this one. What HSE06 adds to the blank is taken from a blank with eight. No cell was tested for whether bonds still join the silica to the hafnia.", "check_against_measurements": "At this dose the method failed its check. With La, Al and Y, mean shifts from the blank were 0.165 V off, where predicting no shift gives 0.166, though the three came out in the measured order. From the stack with no layer, which wasn't the check's zero, they were 0.05 V off. The measured values were interpolated or scaled from other doses, and the other elements and quantities are unchecked at this one. No measured shift was compared for Th.", "limits": "There is no silicon channel, gate metal or fixed charge, and the layer was put at the interface by hand. The potentials have no explicit long-range electrostatics. PET-MAD's energies favour large dipoles more than r²SCAN's do, so it probably exaggerates differences between layers. The slab's free faces can set its gap. The melt's height is fixed by an assumed volume for each oxide, which the added thickness mostly repeats.", "note": "This is one small glass. Its step scatters from glass to glass by 0.6 to 1.2 V, depending on the layer, so only the mean of many is a prediction. A state's shares are as the DFT code divides it among the atoms, and another division would give other shares.", "zero_of_the_shifts": "The blank only adds HfO₂ to HfO₂, which should shift nothing, yet its vacuum step lies 0.21 ± 0.05 V from that of the stack with no layer, for an unknown cause. So the zero of these shifts is unsure by about that much, and those from the blank were mostly more negative than the measured ones.", "threshold_shift_of_all_cells_V": {"mean": -0.391, "standard_error": 0.071, "cells": 128, "mean_from_the_stack_with_no_layer": -0.178}, "r2SCAN": {"vacuum_step_hafnia_less_silica_eV": -1.044, "slab_gap_eV": 4.403, "highest_filled_state_shares": {"Si": 0.0, "O": 0.94, "Hf": 0.04, "Th": 0.01}, "lowest_empty_state_shares": {"Si": 0.02, "O": 0.32, "Hf": 0.3, "Th": 0.35}, "threshold_shift_V": -0.188, "largest_force_left_eV_per_angstrom": 0.091, "dopants": {"Th": {"effective_coordination_number": 6.31, "oxygen_bond_angstrom": 2.369, "share_of_its_oxygens_on_Si": 0.46, "share_of_its_oxygens_on_Hf": 0.75}}, "Si_O_Si_bridges": 42, "oxygens_on_one_Si": 12, "O_O_bonds": 0}, "structure_from_the_learned_potentials": {"cell_angstrom": [10.5, 10.5, 28.0], "elements": "Si Si O O Si O Si O Si Si O O O O O O Si O O Si O O Si O O O O O Si O O O O Si O O Si Si O O Si O Si Si O O Si Si O O O O O O Si O O O O O O O Si O O Si O Si Si O O Si O O O Hf Hf O Hf Hf O Hf Hf O O O O O O Hf O O O O O O O O O Hf Hf O O O Hf Hf O O O Hf O O O O Hf O Hf O O Hf Hf O Hf Hf Hf Hf O O O O O Hf O Hf O O O O O Hf O O O Hf Th O O O Th O O Th O Th O O", "tags": "101011110001111000100001101100000001100111100011101010011100011000010001112212221112122122111221222121121112122221211122121121211122221121211122111111111111", "positions_angstrom": [[0.824, 6.144, 14.154], [3.743, 7.962, 6.237], [9.051, 8.388, 13.648], [6.683, 7.696, 8.132], [10.172, 8.467, 12.492], [1.284, 7.755, 9.619], [5.503, 9.653, 12.207], [2.698, 5.599, 9.267], [7.82, 4.75, 7.29], [2.595, 2.684, 7.566], [5.491, 1.182, 6.403], [0.394, 9.888, 12.568], [6.218, 4.404, 12.515], [4.933, 0.595, 12.839], [5.584, 9.884, 10.599], [7.615, 5.301, 8.808], [2.109, 6.927, 8.546], [10.08, 1.79, 8.403], [6.041, 6.421, 10.642], [6.416, 6.373, 9.016], [4.412, 10.348, 8.365], [3.906, 3.559, 7.886], [4.159, 0.345, 6.829], [8.445, 0.835, 17.048], [4.575, 8.558, 12.913], [9.396, 4.462, 7.127], [6.118, 2.569, 14.699], [4.2, 1.526, 10.509], [6.806, 7.455, 6.52], [1.114, 6.364, 7.414], [6.284, 1.548, 8.9], [2.072, 2.208, 9.003], [2.573, 7.153, 5.385], [4.028, 4.717, 9.007], [5.128, 5.672, 8.354], [2.322, 6.279, 14.987], [10.464, 8.683, 9.482], [6.64, 1.864, 7.334], [7.368, 5.939, 6.265], [4.003, 5.768, 12.545], [0.776, 0.934, 12.387], [5.035, 4.966, 14.825], [7.512, 8.709, 14.015], [9.496, 8.738, 6.592], [3.752, 9.564, 5.937], [1.523, 3.654, 6.893], [3.816, 1.527, 12.062], [0.726, 1.314, 9.428], [4.578, 4.257, 10.452], [0.493, 5.216, 5.197], [7.02, 9.4, 12.63], [6.892, 3.44, 7.057], [3.822, 2.891, 12.902], [9.544, 8.254, 8.153], [1.056, 6.641, 5.822], [9.702, 8.384, 10.91], [0.636, 10.174, 9.336], [0.376, 1.626, 10.969], [3.296, 7.754, 7.801], [2.926, 1.389, 6.676], [8.011, 1.134, 6.937], [0.11, 1.787, 13.558], [5.222, 5.28, 11.564], [10.473, 7.84, 5.64], [5.292, 7.533, 5.904], [9.605, 1.288, 6.909], [10.063, 10.273, 6.527], [5.163, 0.582, 9.592], [0.107, 3.94, 6.189], [7.954, 8.522, 6.05], [10.096, 2.412, 5.8], [6.321, 4.087, 14.121], [4.452, 2.665, 17.068], [8.883, 5.974, 18.455], [2.131, 4.251, 20.986], [8.851, 0.75, 22.368], [7.241, 2.456, 17.464], [4.849, 7.756, 20.792], [3.604, 0.752, 22.377], [6.265, 2.502, 21.267], [3.621, 9.475, 18.881], [2.324, 9.303, 17.391], [2.236, 2.749, 17.572], [10.102, 4.255, 20.782], [0.769, 2.554, 19.151], [10.1, 0.753, 20.786], [4.9, 2.506, 22.744], [6.146, 9.437, 19.069], [4.85, 0.756, 20.79], [1.018, 6.002, 21.268], [0.455, 1.628, 16.843], [5.959, 7.797, 16.921], [8.666, 2.514, 18.977], [10.099, 7.754, 20.783], [2.13, 7.754, 20.987], [8.811, 9.589, 18.826], [10.148, 2.505, 22.742], [7.708, 9.503, 22.791], [7.708, 5.998, 22.797], [7.352, 9.569, 17.28], [6.265, 9.502, 21.27], [2.473, 3.041, 15.366], [10.227, 5.88, 15.303], [2.457, 2.503, 22.803], [9.872, 7.875, 18.563], [9.936, 0.867, 18.548], [0.769, 4.252, 17.136], [2.458, 9.503, 22.802], [2.9, 0.78, 17.28], [3.602, 7.753, 22.379], [7.38, 0.752, 20.976], [4.85, 4.26, 20.792], [2.13, 0.753, 20.989], [8.635, 8.003, 16.898], [1.017, 2.502, 21.271], [6.048, 2.398, 19.149], [3.168, 4.425, 13.929], [5.631, 6.01, 19.175], [10.149, 9.499, 22.742], [8.854, 7.749, 22.369], [9.846, 4.189, 18.674], [7.707, 2.5, 22.791], [4.511, 0.899, 18.723], [4.918, 7.823, 18.67], [1.016, 9.502, 21.271], [1.729, 6.079, 17.222], [7.38, 4.253, 20.977], [5.86, 0.649, 17.109], [7.81, 4.52, 14.565], [0.842, 9.685, 18.918], [7.377, 7.75, 20.984], [3.602, 4.252, 22.378], [10.149, 6.0, 22.739], [8.853, 4.25, 22.367], [0.852, 6.091, 19.059], [3.421, 2.519, 19.257], [4.9, 6.003, 22.754], [7.087, 9.7, 15.207], [2.457, 6.003, 22.798], [4.843, 4.134, 18.65], [0.81, 7.912, 17.069], [6.424, 4.349, 17.351], [4.902, 9.505, 22.748], [6.263, 6.0, 21.275], [10.334, 3.183, 15.188], [3.142, 4.774, 17.82], [0.668, 7.261, 12.999], [3.502, 9.438, 15.603], [4.532, 7.537, 14.877], [6.791, 7.279, 14.378], [8.816, 3.732, 16.84], [7.776, 5.975, 16.332], [2.4, 0.858, 12.404], [4.417, 1.266, 15.339], [3.331, 7.407, 17.388], [1.142, 4.661, 13.515]]}, "structure_after_r2SCAN": {"cell_angstrom": [10.5, 10.5, 28.0], "elements": "Si Si O O Si O Si O Si Si O O O O O O Si O O Si O O Si O O O O O Si O O O O Si O O Si Si O O Si O Si Si O O Si Si O O O O O O Si O O O O O O O Si O O Si O Si Si O O Si O O O Hf Hf O Hf Hf O Hf Hf O O O O O O Hf O O O O O O O O O Hf Hf O O O Hf Hf O O O Hf O O O O Hf O Hf O O Hf Hf O Hf Hf Hf Hf O O O O O Hf O Hf O O O O O Hf O O O Hf Th O O O Th O O Th O Th O O", "tags": "101011110001111000100001101100000001100111100011101010011100011000010001112212221112122122111221222121121112122221211122121121211122221121211122111111111111", "positions_angstrom": [[1.185, 6.506, 14.109], [3.743, 7.962, 6.237], [9.375, 8.845, 13.606], [6.683, 7.696, 8.132], [10.442, 8.72, 12.414], [1.286, 7.77, 9.603], [5.692, 9.85, 12.171], [2.7, 5.594, 9.277], [7.82, 4.75, 7.29], [2.595, 2.684, 7.566], [5.491, 1.182, 6.403], [0.837, 10.042, 12.417], [6.454, 4.583, 12.445], [5.101, 0.788, 12.797], [5.632, 9.946, 10.565], [7.615, 5.301, 8.808], [2.109, 6.927, 8.546], [10.08, 1.79, 8.403], [6.124, 6.514, 10.609], [6.416, 6.373, 9.016], [4.412, 10.348, 8.365], [3.906, 3.559, 7.886], [4.159, 0.345, 6.829], [8.898, 1.443, 16.886], [4.838, 8.735, 12.918], [9.396, 4.462, 7.127], [6.731, 3.084, 14.835], [4.246, 1.617, 10.502], [6.806, 7.455, 6.52], [1.114, 6.364, 7.414], [6.284, 1.548, 8.9], [2.072, 2.208, 9.003], [2.573, 7.153, 5.385], [4.028, 4.717, 9.007], [5.128, 5.672, 8.354], [2.709, 6.696, 14.862], [10.5, 8.737, 9.447], [6.64, 1.864, 7.334], [7.368, 5.939, 6.265], [4.132, 5.876, 12.351], [0.926, 1.144, 12.376], [5.367, 5.377, 14.696], [7.838, 9.214, 13.928], [9.496, 8.738, 6.592], [3.752, 9.564, 5.937], [1.523, 3.654, 6.893], [4.01, 1.798, 12.078], [0.737, 1.33, 9.418], [4.706, 4.27, 10.414], [0.493, 5.216, 5.197], [7.252, 9.762, 12.519], [6.892, 3.44, 7.057], [4.245, 3.117, 12.988], [9.544, 8.254, 8.153], [1.056, 6.641, 5.822], [9.787, 8.584, 10.912], [0.704, 10.203, 9.265], [0.398, 1.699, 10.943], [3.296, 7.754, 7.801], [2.926, 1.389, 6.676], [8.011, 1.134, 6.937], [0.169, 1.89, 13.565], [5.376, 5.335, 11.48], [10.473, 7.84, 5.64], [5.292, 7.533, 5.904], [9.605, 1.288, 6.909], [10.063, 10.273, 6.527], [5.15, 0.62, 9.581], [0.107, 3.94, 6.189], [7.954, 8.522, 6.05], [10.096, 2.412, 5.8], [6.714, 4.55, 14.068], [4.999, 3.236, 16.964], [9.437, 6.554, 18.302], [2.666, 4.883, 20.851], [9.386, 1.382, 22.233], [7.611, 3.056, 17.188], [5.384, 8.388, 20.658], [4.139, 1.384, 22.242], [6.8, 3.134, 21.132], [4.113, 10.074, 18.79], [2.788, 9.909, 17.331], [2.748, 3.327, 17.495], [10.636, 4.887, 20.647], [1.262, 3.16, 19.031], [10.635, 1.385, 20.651], [5.435, 3.138, 22.609], [6.652, 10.052, 18.955], [5.385, 1.388, 20.655], [1.552, 6.634, 21.133], [0.96, 2.062, 16.796], [6.411, 8.435, 16.828], [9.13, 3.114, 18.807], [10.634, 8.386, 20.648], [2.665, 8.386, 20.853], [9.29, 10.202, 18.708], [10.683, 3.137, 22.607], [8.243, 10.135, 22.657], [8.242, 6.63, 22.662], [7.833, 10.167, 17.148], [6.8, 10.134, 21.135], [2.894, 3.363, 15.308], [10.646, 6.462, 15.32], [2.992, 3.135, 22.668], [10.369, 8.487, 18.437], [10.36, 1.461, 18.462], [1.238, 4.772, 17.011], [2.993, 10.135, 22.667], [3.416, 1.368, 17.211], [4.137, 8.385, 22.244], [7.914, 1.384, 20.841], [5.385, 4.892, 20.657], [2.665, 1.385, 20.854], [9.116, 8.621, 16.788], [1.552, 3.134, 21.136], [6.564, 3.019, 18.99], [3.52, 4.78, 13.898], [6.128, 6.632, 19.042], [10.684, 10.131, 22.607], [9.389, 8.381, 22.234], [10.309, 4.73, 18.548], [8.242, 3.132, 22.656], [5.024, 1.509, 18.62], [5.402, 8.445, 18.568], [1.551, 10.134, 21.136], [2.155, 6.628, 17.115], [7.915, 4.885, 20.842], [6.317, 1.191, 16.987], [8.145, 5.196, 14.358], [1.328, 10.263, 18.839], [7.912, 8.382, 20.849], [4.137, 4.884, 22.244], [10.684, 6.632, 22.604], [9.388, 4.882, 22.232], [1.39, 6.711, 18.95], [3.94, 3.148, 19.156], [5.434, 6.635, 22.619], [7.495, 10.29, 15.064], [2.992, 6.635, 22.664], [5.352, 4.76, 18.51], [1.295, 8.507, 16.949], [6.922, 4.994, 17.203], [5.436, 10.137, 22.613], [6.798, 6.632, 21.14], [10.783, 3.41, 15.149], [3.642, 5.346, 17.617], [0.9, 7.476, 12.862], [3.968, 10.002, 15.533], [4.91, 8.0, 14.98], [7.125, 7.81, 14.371], [9.282, 4.258, 16.627], [8.347, 6.55, 16.168], [2.521, 1.385, 12.47], [4.869, 1.734, 15.252], [3.784, 7.977, 17.3], [1.45, 4.964, 13.589]]}, "run_times": ["melt and quench of 2 cells with the learned potential PET-MAD, 64 runs (156 atoms): 2,173 to 4,870 s each on 4 vCPUs (AMD EPYC, Intel Xeon).", "r²SCAN relaxation, 128 runs (156 atoms): 116 to 802 s each on 16 vCPUs (AMD EPYC, Intel Xeon).", "HSE06 single point, 4 runs (156 atoms): 356 to 681 s each on 16 vCPUs (AMD EPYC, Intel Xeon)."]}